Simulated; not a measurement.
{"defect": "a vacancy of O", "place": "6.2 Å into the amorphous Al₂O₃ from interface 1, monolayer MoS₂ under amorphous Al₂O₃", "stack": "amorphous Al₂O₃ on monolayer MoS₂", "series": ["the O vacancy in a stack of amorphous Al₂O₃ on monolayer MoS₂, by its depth at interface 1, monolayer MoS₂ under amorphous Al₂O₃"], "model": "The clean cell has 210 atoms and is 12.7 × 11.0 Å in the plane. It repeats 6 Å of monolayer MoS₂ and 13 Å of amorphous Al₂O₃, with no vacuum. The periodic stack alternates unstrained monolayer MoS₂ with amorphous Al₂O₃, whose outermost O atoms are 11 Å apart, across van der Waals gaps. The oxide's faces have 2.9 hydroxyl groups per nm². The oxide was melted and quenched alone, between flat walls, on the learned potential NEP89, and then annealed on the learned potential PET-MAD, while a restraint kept the film from polarising along the normal. This one was chosen from 8 that r²SCAN+rVV10 relaxed, by their energies, gaps, built-in fields and odd coordinations. r²SCAN+rVV10 aged it by keeping whichever of 168 local disturbances lowered it, and relaxed its atoms and its period. It is one model of many possible local structures. The disorder of so small a cell leaves a built-in field of about 0.4 V/nm in the film, in HSE06, which shifts its levels with depth.", "method": "Plane-wave PAW DFT in our DFT code, with waves that fade out about a cutoff of 510 eV and end at 561, the one k-point (¼, ¼, ¼) and 0.01 eV of Gaussian smearing. The meta-GGA r²SCAN and the screened hybrid HSE06 each relaxed all the atoms, at a fixed lattice. In this stack r²SCAN has rVV10 and HSE06 has D3(BJ), and the others have no dispersion. In the model that corrects for periodic images, the sheet has its bulk crystal's permittivities over one layer's spacing, and a further 0.6 Å of vacuum, with smoothed edges, parts it from the insulator on each side. That width was fitted to the far atoms' potentials in 58 charged states of such stacks with glasses, and in five with h-BN. The learned potential PET-MAD, which knows no charge, relaxed 54 starts near this site and proposed 18 forms. Rough neutral single points, and then the relaxed states' orbitals, suggested which charges could be stable with the Fermi level between about -0.8 and 3.7 eV on HSE06's scale below. No charge past ±4 was tried, nor past ±2 in a cell that differs from the clean one only by an O atom or an added H. r²SCAN relaxed the likeliest forms, and some that were built by rule, with the charge +2, +1 or 0. In each charge that it held, it also relaxed any new form among the lowest two that another learned potential found from those forms and 32 or more distortions. That search had two rounds, whose starts and forms are counted together, repeats included. The second had more and other distortions, and handed up to twice as many forms to r²SCAN. HSE06 relaxed the lowest of them and further starts, with the charge +2, +1 or 0. Each charge's lowest state was then solved again, in every functional, with a free spin and a search for lower electronic states. A charge counts only if it stays at the defect. Its periodic images are removed by this study's own solution of Komsa and Pasquarello's model, with a Gaussian charge and a fitted dipole between layers of calculated permittivity, lined up at the far atoms. As a check, HSE06 relaxed each state again in a cell of twice the area, without that search. A layer's band edges are calculated apart, in the same functional on a k-mesh, and lined up by the potential at its inner atoms. They are the bulk material's, and lack a thin layer's confinement, though a monolayer's are those of the lone sheet. A crystal's have r²SCAN's shift from spin–orbit coupling, which nothing else has, and a glass's lie in the tails of its bands. No energy has vibrations or temperature.", "known_errors": "Against 10 measured levels of dangling bonds at Si and SiC under SiO₂, HSE06 was 0.58 eV off on average (28% of the gap). That failed our check, as it did no better between like cases than predicting no change. On Si its +1/0 levels were on average 0.31 eV too low (28%), and its 0/−1 levels 0.13 eV too high (12%). On SiC those of a C adatom over a second-layer C, which may not be the measured centre, were 2.01 eV too high (62%). Against 46 measured levels of main-group defects in bulk crystals, placed in the middle of such stacks' channels, HSE06 gave a value for 43, and was 0.13 eV off on average (7% of the gap). That missed our marks, but beat predicting no change between like cases. Against 24 measured levels of transition metals placed likewise, HSE06 was 0.18 eV off on average (13% of the gap). That passed our check. Against 9 measured levels in insulators, which are less surely assigned, HSE06 gave a value for 7, and was 0.54 eV off on average (8% of the insulator's calculated gap), mostly too low. That missed our marks, but beat predicting no change between like cases. Against 36 measured valence offsets at insulators, HSE06 was 0.73 eV off on average (36% of their size), mostly too low. That missed our marks, but beat predicting no change between like cases. HSE06's isotropic hyperfine couplings were a median of 22% from 9 measured ones. That missed our marks, but beat predicting no change between like cases. This stack's HSE06 barrier for holes from MoS₂ into amorphous Al₂O₃, as a mean over its interfaces, is 2.48 eV (75%) under one laboratory's measurement, which was probably on sapphire. A 4×4 k-mesh moved r²SCAN's formation energies of seven defects by up to 0.03 eV (about 1%) in a stack on Si that is 12 Å wide, and a Si vacancy's by 0.18 eV (about 5%) in one of 11 Å. The search for forms had one round unless the method says two, and it can miss a lower one, above all in a glass. After one round, a harder search put some charge over 0.1 eV lower in r²SCAN in 18 of 70 random defects, by 0.55 eV on average (19% of those formation energies) and up to 1.3. After two, a third round did so in 8 of 50 others, by 0.47 eV on average (23% of those formation energies) and up to 1.0. A state with fewer than two unpaired electrons had our DFT code's light search for lower electronic states, and its standard one lowered none of 180 such states. In 139 defects, VASP's r²SCAN levels on the same structures differed by 0.02 eV on average (0.8% of the first layer's HSE06 gap).", "notes": ["In r²SCAN charge +2 lies 0.15 eV lower, by its relaxation alone, once the defect has moved to a site nearby, which isn't counted here.", "In HSE06's charge +2 the stack has rebonded well beyond the defect, and an atom over 5 Å away has moved by over 1 Å. Its energy and levels include that rearrangement.", "In HSE06's charge +2 the whole sheet has slid along the film, as only so small a cell allows. That is in its energy.", "In HSE06's charge +2 the atoms that have moved or rebonded reach nearly or right across the cell, so that form may need its own periodic images. A cell of twice the area gave no check of it.", "No vacancy was annealed. An ionic glass can close up around an ionised one, so charge +2 may reach lower forms, which would raise its levels. In two bulk cells of amorphous IGZO, anneals gained 0.5 to 0.9 eV, though much of that may have been the glass's own ageing.", "The defect may have further levels in its own layer's wider gap, since a charge whose orbital lies in the bands of monolayer MoS₂ can't be kept on it here.", "At a level outside the gap of monolayer MoS₂, one of the two charges would in time give its carrier to those bands. It stays at the defect here, since this thin cell's gap is wider or its own atoms hold it."], "conventions": "Edges, levels and orbitals count from each functional's own valence edge of monolayer MoS₂, where that layer comes nearest to the defect. A formation energy has the Fermi level there, and exchanges atoms with O₂ molecules. Atoms keep their numbers in the clean stack. The near atoms' places count from the defect's centre, with z across the layers. Each is at its periodic image nearest that, so a bond may cross the cell's edge. An IAO charge is an atom's charge in our DFT code's intrinsic atomic orbitals. A distortion leaves out any shift of the whole sheet against the film.", "the_site_in_the_clean_stack_in_HSE06": {"atoms": [{"atom": "O147", "bonds_angstrom": ["Al 1.797", "Al 1.850", "Al 1.902"], "bond_angles_degrees": [95.5, 125.9, 137.2], "iao_charge": -0.88}], "distances_between_its_neighbours_angstrom": [2.78, 3.25, 3.44]}, "band_edges_eV": {"HSE06": {"monolayer MoS₂": {"valence": 0.0, "conduction": 2.12}, "amorphous Al₂O₃": {"valence": -0.82, "conduction": 4.62}}, "HISS": {"monolayer MoS₂": {"valence": 0.0, "conduction": 2.14}, "amorphous Al₂O₃": {"valence": -1.34, "conduction": 5.17}}, "TASK": {"monolayer MoS₂": {"valence": 0.0, "conduction": 1.76}, "amorphous Al₂O₃": {"valence": -0.3, "conduction": 5.82}}, "r²SCAN": {"monolayer MoS₂": {"valence": 0.0, "conduction": 1.73}, "amorphous Al₂O₃": {"valence": -0.31, "conduction": 3.98}}}, "lowest held charges as the Fermi level rises through the gap of monolayer MoS₂": {"HSE06": ["+2"], "HISS": ["+2"], "TASK": ["+2"], "r²SCAN": ["+2"]}, "charge_transition_levels": [{"charges": "+2/+1", "eV": {"HSE06": 3.35, "HISS": 3.69, "TASK": 4.12, "r²SCAN": 3.09}, "against monolayer MoS₂": {"over the conduction edge": ["HSE06", "HISS", "TASK", "r²SCAN"]}, "in_HSE06": {"both_charges_can_be_the_lowest": false, "note": "The two charges differ in their bonds, so the distortion and any relaxation energy include that rebonding, which may have a barrier.", "from the edges of monolayer MoS₂, eV": {"over_valence": 3.35, "under_conduction": -1.23}, "from the edges of amorphous Al₂O₃, eV": {"over_valence": 4.17, "under_conduction": 1.27}, "at the fixed atoms of charge +1": {"vertical_level_eV": 0.61, "relaxation_energy_eV": 2.74}}}, {"charges": "+2/0", "eV": {"HSE06": 2.93, "HISS": 3.24, "TASK": 3.29, "r²SCAN": 2.67}, "against monolayer MoS₂": {"over the conduction edge": ["HSE06", "HISS", "TASK", "r²SCAN"]}, "in_HSE06": {"both_charges_can_be_the_lowest": true, "note": "The two charges differ in their bonds, so the distortion and any relaxation energy include that rebonding, which may have a barrier.", "from the edges of monolayer MoS₂, eV": {"over_valence": 2.93, "under_conduction": -0.81}, "from the edges of amorphous Al₂O₃, eV": {"over_valence": 3.74, "under_conduction": 1.69}}}, {"charges": "+1/0", "eV": {"HSE06": 2.5, "HISS": 2.8, "TASK": 2.46, "r²SCAN": 2.24}, "against monolayer MoS₂": {"over the conduction edge": ["HSE06", "HISS", "TASK", "r²SCAN"]}, "in_HSE06": {"both_charges_can_be_the_lowest": false, "mass_weighted_distortion_angstrom_root_u": 5.7, "note": "The two charges differ in their bonds, so the distortion and any relaxation energy include that rebonding, which may have a barrier.", "from the edges of monolayer MoS₂, eV": {"over_valence": 2.5, "under_conduction": -0.38}, "from the edges of amorphous Al₂O₃, eV": {"over_valence": 3.32, "under_conduction": 2.12}, "at the fixed atoms of charge 0": {"vertical_level_eV": 0.67, "relaxation_energy_eV": 1.83}, "eV in a cell of twice the area": 2.48}}], "U = E(q+1) + E(q−1) − 2E(q), in eV, by q": {"+1": {"HSE06": -0.85, "HISS": -0.89, "TASK": -1.67, "r²SCAN": -0.85}}, "charge_states": [{"charge": "+2", "formation_energy_eV": {"HSE06": 1.16, "HISS": 0.82, "r²SCAN": 1.87}, "in_HSE06": {"net_spin_moment_mu_B": 0, "atoms": [{"atom": "Al75", "bonds_angstrom": {"O145": 1.753, "O117": 1.767, "O181": 1.799, "O195": 1.844}, "bond_angles_degrees": [89.1, 92.1, 105.1, 109.1, 118.7, 140.2], "iao_charge": 1.38, "iao_charge_in_the_clean_stack": 1.34}, {"atom": "Al79", "bonds_angstrom": {"O150": 1.679, "O112": 1.767, "O128": 1.793, "O148": 1.84}, "bond_angles_degrees": [89.1, 98.6, 106.1, 110.9, 118.5, 128.5], "iao_charge": 1.33, "iao_charge_in_the_clean_stack": 1.31}, {"atom": "Al76", "bonds_angstrom": {"O150": 1.716, "O140": 1.781, "O182": 1.798, "O159": 1.813}, "bond_angles_degrees": [100.4, 104.5, 105.7, 108.9, 110.1, 125.1], "iao_charge": 1.34, "iao_charge_in_the_clean_stack": 1.33}, {"atom": "Al58", "bonds_angstrom": {"O110": 1.707, "O187": 1.834, "O113": 1.84, "O141": 1.844}, "bond_angles_degrees": [82.3, 90.2, 103.5, 113.4, 116.0, 130.4], "iao_charge": 1.38, "iao_charge_in_the_clean_stack": 1.37}, {"atom": "O171", "bonds_angstrom": {"Al106": 1.841, "Al67": 1.862, "Al94": 1.971}, "bond_angles_degrees": [93.1, 118.5, 126.0], "iao_charge": -0.88, "iao_charge_in_the_clean_stack": -0.9}, {"atom": "Al60", "bonds_angstrom": {"O154": 1.716, "O140": 1.759, "O115": 1.798, "O148": 1.825}, "bond_angles_degrees": [98.8, 103.1, 103.1, 109.8, 110.8, 130.3], "iao_charge": 1.37, "iao_charge_in_the_clean_stack": 1.33}, {"atom": "O195", "bonds_angstrom": {"Al75": 1.844, "Al93": 1.885, "Al59": 1.907}, "bond_angles_degrees": [87.7, 118.9, 149.4], "iao_charge": -0.89, "iao_charge_in_the_clean_stack": -0.92}, {"atom": "Al61", "bonds_angstrom": {"O200": 1.808, "O135": 1.831, "O151": 1.867, "O184": 1.909, "O174": 1.96}, "iao_charge": 1.32, "iao_charge_in_the_clean_stack": 1.28}], "distances_across_the_defect_angstrom": {"Al79–Al76": 3.09, "Al75–Al79": 3.58, "Al75–Al76": 4.3}, "new_bonds_angstrom": {"Al49–O129": 1.84, "Al58–O141": 1.84, "Al65–O159": 1.85, "Al67–O173": 2.28, "Al75–O195": 1.84, "Al94–O171": 1.97, "Al99–O135": 2.0}, "broken_bonds_angstrom": {"Al58–O171": 2.35, "Al60–O195": 2.68, "Al61–O116": 2.44, "Al65–O150": 3.25, "Al73–O144": 3.37, "Al73–O190": 2.94, "Al80–O120": 2.56, "Al87–O129": 2.99, "Al100–O112": 2.59, "Al102–O137": 2.71, "Al103–O159": 2.89, "Al107–O128": 2.53, "Al108–O135": 2.94}, "largest_move_of_a_host_atom_angstrom": {"within 5 Å": 1.02, "beyond": 1.58}, "included_correction_for_periodic_images_eV": 0.5, "near_atoms_angstrom": {"O150": [1.49, -0.33, 0.11], "O181": [-1.39, 1.47, 0.46], "Al75": [-2.07, -0.17, 0.74], "Al76": [1.54, -0.09, -1.59], "Al79": [1.15, -1.7, 1.02], "O182": [0.21, 1.02, -2.09], "Al87": [-0.95, 2.03, -1.2], "O195": [-1.74, -1.94, 0.33], "O112": [0.05, -1.54, 2.39], "O148": [0.45, -3.04, -0.04], "O140": [1.23, -1.7, -2.28], "Al60": [-0.15, -2.64, -1.72], "O117": [-3.1, -0.06, -0.69], "O133": [-0.43, 1.12, 2.95], "O151": [1.95, 2.37, 1.38], "O115": [-1.69, -1.88, -2.25], "O135": [-0.09, 3.46, -0.71], "O145": [-2.83, -0.21, 2.32], "Al59": [-3.07, -1.79, -1.03], "O159": [3.29, 0.13, -2.01], "Al93": [-1.17, -3.65, 0.86], "Al61": [1.11, 3.85, 0.62], "O128": [2.29, -2.89, 1.72], "O200": [-0.18, 3.74, 1.89], "O154": [-0.17, -4.17, -2.49], "Al67": [4.14, -3.1, 1.33], "O184": [1.18, 5.42, -0.47], "O174": [2.01, 5.11, 1.82], "Al94": [5.36, -0.72, 2.11], "Al106": [3.33, -2.01, 4.34], "O171": [4.52, -2.29, 2.97], "O113": [4.84, -4.81, 2.16], "O141": [3.62, -3.58, 5.03], "Al58": [4.89, -4.39, 3.95], "O187": [3.9, 5.1, 4.34], "O110": [-6.29, -4.71, 4.68]}}, "higher_forms_without_the_electronic_search": {"r²SCAN": [{"eV_higher": 0.33, "net_spin_moment_mu_B": 0, "new_bonds_angstrom": {"Al49–O129": 1.84, "Al58–O141": 1.82, "Al65–O159": 1.85, "Al67–O173": 2.23, "Al75–O172": 1.85, "Al94–O171": 1.88, "Al99–O135": 2.03}, "broken_bonds_angstrom": {"Al50–O120": 2.46, "Al55–O172": 3.55, "Al58–O171": 2.59, "Al61–O116": 2.46, "Al65–O150": 3.25, "Al73–O144": 3.51, "Al73–O190": 3.0, "Al87–O129": 2.96, "Al102–O137": 2.58, "Al103–O159": 2.87, "Al107–O128": 2.47, "Al108–O135": 2.86}}, {"eV_higher": 0.51, "net_spin_moment_mu_B": 0, "new_bonds_angstrom": {"Al49–O129": 1.85, "Al58–O141": 2.03, "Al65–O159": 2.13, "Al67–O173": 2.11, "Al75–O112": 2.16, "Al75–O195": 1.88, "Al76–O127": 2.22, "Al99–O135": 2.01}, "broken_bonds_angstrom": {"Al60–O195": 2.62, "Al68–O145": 2.36, "Al73–O144": 3.11, "Al73–O190": 2.71, "Al87–O129": 3.06, "Al100–O112": 3.11, "Al102–O137": 2.66, "Al107–O112": 2.92, "Al107–O128": 2.78, "Al108–O135": 2.83}}, {"eV_higher": 0.94, "net_spin_moment_mu_B": 0, "new_bonds_angstrom": {"Al58–O141": 2.05, "Al67–O173": 2.25, "Al75–O133": 1.85}, "broken_bonds_angstrom": {"Al68–O133": 2.8, "Al100–O112": 2.67}}, {"eV_higher": 0.98, "net_spin_moment_mu_B": 0, "new_bonds_angstrom": {"Al58–O141": 2.03, "Al67–O173": 2.23, "Al75–O133": 1.85, "Al76–O135": 2.01}, "broken_bonds_angstrom": {"Al68–O133": 2.82, "Al73–O190": 2.72, "Al80–O120": 2.64, "Al100–O112": 2.67, "Al108–O135": 3.03}}]}}, {"charge": "+1", "formation_energy_eV": {"HSE06": 4.51, "HISS": 4.51, "r²SCAN": 4.96}, "in_HSE06": {"net_spin_moment_mu_B": 1, "atoms": [{"atom": "Al75", "bonds_angstrom": {"O181": 1.8, "O145": 1.844, "O117": 1.851, "O133": 2.125}, "bond_angles_degrees": [79.2, 88.2, 88.3, 92.0, 124.8, 166.4], "iao_charge": 1.09, "iao_charge_in_the_clean_stack": 1.34}, {"atom": "Al79", "bonds_angstrom": {"O150": 1.78, "O148": 1.782, "O112": 1.791, "O128": 1.813}, "bond_angles_degrees": [90.2, 92.1, 102.9, 109.7, 110.0, 139.9], "iao_charge": 1.26, "iao_charge_in_the_clean_stack": 1.31}, {"atom": "Al76", "bonds_angstrom": {"O140": 1.786, "O159": 1.805, "O182": 1.81, "O150": 1.878}, "bond_angles_degrees": [88.4, 92.1, 98.3, 108.3, 118.0, 152.8], "iao_charge": 1.29, "iao_charge_in_the_clean_stack": 1.33}, {"atom": "Al100", "bonds_angstrom": {"O170": 1.718, "O157": 1.748, "O166": 1.815, "O145": 2.027}, "bond_angles_degrees": [88.4, 90.1, 96.9, 101.9, 141.8, 152.5], "iao_charge": 1.38, "iao_charge_in_the_clean_stack": 1.35}, {"atom": "O112", "bonds_angstrom": {"Al79": 1.791, "Al89": 1.818, "Al107": 1.942}, "bond_angles_degrees": [93.3, 104.6, 122.6], "iao_charge": -0.89, "iao_charge_in_the_clean_stack": -0.87}], "distances_across_the_defect_angstrom": {"Al79–Al76": 3.08, "Al75–Al79": 3.54, "Al75–Al76": 3.8}, "new_bonds_angstrom": {"Al58–O141": 2.1}, "broken_bonds_angstrom": {"Al100–O112": 2.62}, "largest_move_of_a_host_atom_angstrom": {"within 5 Å": 0.28, "beyond": 0.52}, "hirshfeld_spins": {"Al75": 0.34, "Al79": 0.12, "Al76": 0.11}, "hyperfine_couplings_MHz": [{"atom": "Al75", "isotope": "Al-27", "isotropic": 564.0, "principal_values": [538.6, 539.0, 614.5]}, {"atom": "O150", "isotope": "O-17", "isotropic": -57.6, "principal_values": [-67.4, -52.8, -52.6]}, {"atom": "O112", "isotope": "O-17", "isotropic": -44.2, "principal_values": [-54.5, -39.3, -38.9]}, {"atom": "Al79", "isotope": "Al-27", "isotropic": 33.7, "principal_values": [29.1, 29.1, 42.9]}], "localised_orbitals": [{"eV": 1.38, "spin": "up", "filling": 1.0, "share_on_the_near_atoms": 0.92, "largest_shares": {"Al75": 0.35, "Al79": 0.1, "Al76": 0.09, "O150": 0.05}}], "included_correction_for_periodic_images_eV": 0.14, "near_atoms_angstrom": {"Al75": [-1.53, 0.68, 0.85], "Al79": [1.32, -1.42, 0.88], "Al76": [1.38, 0.43, -1.59], "O150": [2.32, -0.39, -0.18], "O112": [0.22, -1.29, 2.28], "Al60": [-0.49, -2.09, -1.57], "O182": [0.02, 1.42, -2.25], "O140": [0.92, -1.15, -2.29], "O181": [-1.39, 2.36, 0.22], "O195": [-1.73, -2.17, -0.18], "O148": [0.59, -2.74, -0.08], "O133": [-0.37, 1.28, 2.53], "O117": [-2.86, 0.38, -0.4], "Al87": [-0.83, 2.8, -1.47], "O115": [-1.91, -1.25, -2.39], "O145": [-2.63, 0.16, 2.24], "Al59": [-3.08, -1.31, -0.95], "Al89": [0.5, -0.1, 3.63], "O159": [2.94, 1.17, -2.12], "O128": [2.37, -2.63, 1.74], "Al100": [-2.06, -1.27, 3.56], "Al107": [0.64, -2.82, 3.39], "O157": [-1.13, -0.09, 4.44], "O166": [-1.09, -2.73, 4.04], "O170": [-3.65, -1.93, 3.45]}}, "change of HSE06's formation energy in a cell of twice the area, eV": -0.02}, {"charge": "0", "formation_energy_eV": {"HSE06": 7.01, "HISS": 7.31, "r²SCAN": 7.2}, "in_HSE06": {"net_spin_moment_mu_B": 0, "atoms": [{"atom": "Al75", "bonds_angstrom": {"O181": 1.822, "O117": 1.853, "O145": 1.902}, "bond_angles_degrees": [89.0, 90.2, 113.3], "iao_charge": 0.95, "iao_charge_in_the_clean_stack": 1.34}, {"atom": "Al79", "bonds_angstrom": {"O148": 1.811, "O150": 1.814, "O112": 1.846, "O128": 2.036}, "bond_angles_degrees": [82.0, 82.2, 96.8, 103.7, 106.8, 149.0], "iao_charge": 1.05, "iao_charge_in_the_clean_stack": 1.31}, {"atom": "Al76", "bonds_angstrom": {"O140": 1.804, "O182": 1.839, "O159": 1.856, "O150": 1.888}, "bond_angles_degrees": [87.2, 92.7, 97.3, 101.5, 113.1, 162.9], "iao_charge": 1.21, "iao_charge_in_the_clean_stack": 1.33}], "distances_across_the_defect_angstrom": {"Al79–Al76": 2.81, "Al75–Al79": 3.02, "Al75–Al76": 3.43}, "largest_move_of_a_host_atom_angstrom": {"within 5 Å": 0.13, "beyond": 0.12}, "localised_orbitals": [{"eV": 1.35, "spin": "both", "filling": 1.0, "share_on_the_near_atoms": 0.93, "largest_shares": {"Al75": 0.29, "Al79": 0.19, "Al76": 0.11, "O150": 0.05}}], "included_correction_for_periodic_images_eV": 0.0, "near_atoms_angstrom": {"Al75": [-1.44, 0.56, 0.63], "Al79": [0.99, -1.22, 0.81], "Al76": [1.26, 0.4, -1.47], "O150": [2.32, -0.47, -0.17], "Al60": [-0.55, -2.08, -1.58], "O112": [0.01, -1.28, 2.37], "O182": [-0.02, 1.44, -2.29], "O181": [-1.38, 2.33, 0.19], "O140": [0.86, -1.14, -2.31], "O148": [0.49, -2.73, -0.07], "O195": [-1.84, -2.26, -0.24], "O117": [-2.89, 0.35, -0.5], "O133": [-0.31, 1.33, 2.69], "Al87": [-0.84, 2.82, -1.49], "O145": [-2.56, 0.2, 2.13], "O115": [-1.96, -1.26, -2.44], "Al59": [-3.14, -1.33, -1.02], "O159": [2.82, 1.19, -2.09], "O128": [2.16, -2.54, 1.82]}}, "change of HSE06's formation energy in a cell of twice the area, eV": -0.04}], "to_add_to_HSE06's_formation_energies_eV": {"with O from amorphous Al₂O₃ that is in equilibrium with the element Al": -5.04}, "agreement_of_the_functionals": {"formation_energies_of_one_sign": "3 of 3"}, "run_times": ["r²SCAN relaxation in our DFT code, 23 runs (209 to 210 atoms): 71 to 967 s each on 16 vCPUs (AMD EPYC, AMD EPYC 9755, Intel Xeon).", "search of the defect's forms with the learned potential PET-MAD, 2 runs (209 atoms): 164 to 303 s each on 16 vCPUs (Intel Xeon).", "r²SCAN single point with a search for lower states in our DFT code, 4 runs (209 to 210 atoms): 210 to 995 s each on 16 vCPUs (AMD EPYC, AMD EPYC 9755, Intel Xeon).", "r²SCAN rough single points on the proposed forms in our DFT code, 5 runs (209 atoms): 42 to 126 s each on 16 vCPUs (AMD EPYC, Intel Xeon).", "relaxations with a learned potential, and not DFT, 6 runs (209 atoms): 7 to 19 s each on one shared H100.", "HSE06 relaxation in our DFT code (210 atoms): 489 s on 16 vCPUs (AMD EPYC).", "HSE06 single point with a search for lower states in our DFT code (210 atoms): 40 s on one H200.", "HSE06 relaxation in our DFT code, 3 runs (209 atoms): 16 to 27 s each on one H100.", "HSE06 single point with a search for lower states in our DFT code, 5 runs (209 atoms): 1,015 to 3,912 s each on 16 vCPUs (AMD EPYC, Intel Xeon).", "HISS single point with a search for lower states in our DFT code, 3 runs (209 atoms): 1,365 to 4,328 s each on 16 vCPUs (Intel Xeon).", "HISS single point with a search for lower states in our DFT code (210 atoms): 93 s on one H200.", "TASK single point with a search for lower states in our DFT code, 4 runs (209 to 210 atoms): 280 to 811 s each on 16 vCPUs (AMD EPYC, Intel Xeon).", "HSE06 relaxation in our DFT code (420 atoms): 94 s on one H200.", "HSE06 relaxation in our DFT code, 3 runs (419 atoms): 1,328 to 3,613 s each on 32 vCPUs (AMD EPYC, Intel Xeon)."]}